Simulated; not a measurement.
{"formula": "Ta2Nb6Mo", "space_group": "P-1", "property": "relaxed structure and formation energy", "method": {"name": "r²SCAN", "program": "dft", "known_error": "On alloys and other crystals with few anions or none in our tests, it missed measured formation enthalpies by 0.05 eV per atom and volumes by 1.5% on average. Its competing phases and elements may have used any of our builds. Put on one zero, their energies agreed within 0.13 meV per atom in nine of ten, but about one magnetic run in fifty ended in another state."}, "notes": ["A learned potential took the relaxation's first steps, and DFT finished it. No distortion of lower symmetry was looked for, except any that an order of spins or orbitals brings, so the crystal may be unstable against one.", "The values with spin–orbit coupling rest on a further run, with no atom moved. All the others leave it out.", "The hull is built from a list of measured and predicted phases of these elements, in the same method. Most of those were relaxed by a learned potential and then loosely by DFT, which in a few left the potential's cell as it was.", "In our tests the cohesive energies of 22 transition metals missed by 0.4 eV per atom on average, and a compound carries its elements' errors in proportion.", "The states at the Fermi level are averaged over about 0.1 eV.", "A label such as Nb1 counts that element's sites, in the structure's order.", "The formation energy is relative to bcc Ta, bcc Nb and bcc Mo.", "Our list of phases has no other structure of this formula, so none was compared."], "structure": {"cell": {"a": 2.877, "b": 7.122, "c": 8.015, "alpha": 78.8, "beta": 90.08, "gamma": 81.95}, "sites": [["Ta", "2i", 0.1201, 0.6664, 0.5547], ["Nb", "2i", 0.2202, 0.3309, 0.1101], ["Nb", "2i", 0.341, 0.9979, 0.6707], ["Nb", "2i", 0.432, 0.6739, 0.2189], ["Mo", "1a", 0, 0, 0]], "relaxed_in": "r²SCAN", "before_relaxation": {"source": "a calculated one from the Alexandria database", "space_group": "P-1", "cell": {"a": 2.854, "b": 7.227, "c": 8.021, "alpha": 79.27, "beta": 89.41, "gamma": 82.28}, "sites": [["Ta", "2i", 0.1189, 0.6662, 0.5547], ["Nb", "2i", 0.2208, 0.3306, 0.11], ["Nb", "2i", 0.3381, 0.999, 0.6708], ["Nb", "2i", 0.4362, 0.6707, 0.2202], ["Mo", "1a", 0, 0, 0]]}}, "values": {"formation_energy_eV_per_atom": -0.02, "energy_above_hull_meV_per_atom": 33, "cohesive_energy_eV_per_atom": 6.7, "band_gap_eV": 0.0, "states_at_fermi_level_per_eV_per_atom": 1.2, "unenhanced_sommerfeld_coefficient_mJ_per_K2_per_mol_of_atoms": 2.83, "density_g_per_cm3": 10.58, "volume_Å3_per_atom": 17.71, "magnetic_order": "none", "formation_energy_with_spin_orbit_eV_per_atom": -0.022, "band_gap_with_spin_orbit_eV": 0.0, "states_at_fermi_level_with_spin_orbit_per_eV_per_atom": 1.21, "dimensions_of_bonding": 3, "is_polar": false, "nearest_neighbours_Å": {"Nb–Mo": 2.76, "Nb–Nb": 2.78, "Ta–Nb": 2.83}, "neighbours": {"Ta": "10 Nb (5 at 2.83 to 2.87 and 5 at 3.28 to 3.33 Å) and 4 Ta (1 at 2.85, 2 at 2.88 and 1 at 3.24 Å)", "Nb1": "10 Nb (6 at 2.78 to 2.89 and 4 at 3.24 to 3.34 Å), 2 Mo at 2.82 and 3.27 Å and 2 Ta at 2.86 and 3.29 Å", "Nb2": "8 Nb (5 at 2.78 to 2.88 and 3 at 3.25 to 3.36 Å), 2 Mo at 2.82 and 3.25 Å and 4 Ta (2 at 2.85 to 2.86 and 2 at 3.28 to 3.29 Å)", "Nb3": "2 Mo at 2.76 and 3.26 Å, 8 Nb (5 at 2.81 to 2.89 and 3 at 3.24 to 3.34 Å) and 4 Ta (1 at 2.83, 1 at 2.87 and 2 at 3.33 Å)", "Mo": "12 Nb (6 at 2.76 to 2.82 and 6 at 3.25 to 3.27 Å) and 2 Mo at 2.88 Å"}, "lowest_mixture_of_other_formulas": [{"formula": "Nb", "share_of_atoms": 0.667}, {"formula": "Ta2Mo", "space_group": "I4/mmm", "share_of_atoms": 0.333, "formation_energy_eV_per_atom": -0.158, "structure_is_from": "Alexandria"}], "energy_above_that_mixture_meV_per_atom": 33}, "notes_on_the_results": {"notes": ["No lower state came from starting with parallel or opposed spins."]}, "run_times": {"relaxation_and_ground_state": ["The learned potential PET-MAD, first guess at the structure, which DFT may not use (9 atoms): 12 s on 4 vCPUs (Intel Xeon).", "r²SCAN single point (9 atoms, 72 k-points, spin-polarised): 19 s on 4 vCPUs (AMD EPYC).", "r²SCAN single point, 20 runs: from 6 s (9 atoms, 240 k-points, light settings) to 28 s (18 atoms, 120 k-points, spin-polarised, light settings) on 16 vCPUs, summing to 5.2 min.", "r²SCAN relaxation, 2 runs (9 atoms): 20 s (280 k-points, 6 steps) and 31 s (612 k-points, 5 steps) on 16 vCPUs (AMD EPYC).", "r²SCAN single point with band energies (9 atoms, 320 k-points, bands at 706 k-points): 26 s on 16 vCPUs (AMD EPYC).", "r²SCAN single point with density of states (9 atoms, 120 k-points, 960-point k-mesh for the density of states): 11 s on 16 vCPUs (AMD EPYC).", "r²SCAN+SOC single point with density of states (9 atoms, 120 k-points, 960-point k-mesh for the density of states): 54 s on 16 vCPUs (AMD EPYC).", "Together these used 2.0 vCPU-hours."]}}